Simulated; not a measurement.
{"formula": "CaSiN2", "space_group": "Cmce", "property": "spin–orbit splittings at the band edges", "method": {"name": "r²SCAN with spin–orbit coupling", "program": "dft", "known_error": "In our tests on 11 semiconductors with no atom heavier than tellurium, r²SCAN's split-off energies were typically 5% under the measured ones (in Carrier and Wei, arXiv:cond-mat/0403409), while its gaps are usually too narrow, and its spin splittings have had only one test against measurement (Sakano et al., arXiv:1205.3005)."}, "notes": ["The bands, and so the gap, were made self-consistent with spin–orbit coupling, with no atom moved.", "The crystal has an inversion, which with time reversal keeps every level twofold, so no band's spins are split.", "Coordinates of k are in the reciprocal axes of the conventional cell.", "The remaining notes are on the crystal's structure and ground state.", "The gap in r²SCAN is typically 20 to 30% too narrow, by our tests."], "structure": {"cell": {"a": 5.403, "b": 10.911, "c": 6.81}, "sites": [["Ca", "8f", 0, 0.1761, 0.0711], ["Si", "8f", 0, 0.0612, 0.6425], ["N", "8e", 0.25, 0.3703, 0.25], ["N", "8f", 0, 0.0984, 0.3911]], "relaxed_in": "r²SCAN", "starting_structure": "a calculated one from the Materials Project"}, "values": {"r²SCAN_gap_without_the_coupling_eV": 2.6, "r²SCAN_gap_with_the_coupling_eV": 2.6, "valence_top_at": "Γ", "conduction_bottom_at": "zone-boundary point k = (0, 1, 0)", "valence_spin_splitting_meV": 0, "valence_spin_splitting_coefficient_α_eV_Å": 0, "conduction_spin_splitting_meV": 0, "conduction_spin_splitting_coefficient_α_eV_Å": 0}, "measured": ["Measured on CaSiN2 (Pbca): optical gap 4.5 eV (at an unstated temperature, by diffuse reflectance).", "Measured on CaSiN2 (orthorhombic, Pbca): optical gap 4.16 eV (approximate value, diffuse reflection spectrum)."], "ground_state": {"method": "r²SCAN", "program": "dft", "energy_above_hull_meV_per_atom": 67, "magnetic_order": "none"}, "notes_on_the_results": {"notes": ["Without the coupling, neither edge is a threefold level that lies clear of the other bands, so no split-off energy is given.", "The remaining notes are on the crystal's structure and ground state.", "The crystal lies 67 meV per atom above another structure of this formula, one from our own calculations in space group P2_12_12_1.", "Another structure of this formula, a measured one (COD 4311197) in space group Pbca, lies 53 meV per atom below the crystal."]}, "run_times": {"this_property": ["r²SCAN+SOC single point with band energies (16 atoms, 72 k-points, with a search for the band edges over many further k-points): 20 s on 16 vCPUs (Intel Xeon)."]}}